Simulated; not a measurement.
{"material": "amorphous Ho₀.₆Dy₀.₄O₁.₅ on GaN", "family": "amorphous insulators on GaN and silicon carbide", "design": {"channel": "GaN", "host": "Ho", "guest": "Dy", "share": 0.4, "nitrogen": 0}, "what": "one periodic stack of amorphous Ho₀.₆Dy₀.₄O₁.₅ and GaN(0001), with two interfaces", "formula": "Dy16Ga120Ho24H18N120O69", "method": "Quenched from the melt with the learned potential PET-MAD, and partly relaxed in r²SCAN (our DFT code) with the channel's inner planes held. The barriers use this stack's line-up, HSE06 edges for the channel, and dielectric-dependent PBE0 edges for the vibrating glass. The channel is two mirrored halves, whose backs are capped with hydrogen and face each other across a gap.", "check_against_measurements": {"summary": "Barriers for holes were compared with 18 photoemission values from three groups, mostly of simple oxides on GaN. A change of insulator within one group's values was 0.63 eV off, against 1.03 eV for predicting no change, but among the metal oxides alone it was hardly better than predicting no change. Barriers for electrons failed the same check (1.6 eV off, no better than no change), and oxynitrides, the interface's own dipole and the other properties are unchecked.", "properties": {"barrier for holes": {"bar": "missed, with an error in a change of 0.63 eV, where 0.5 was allowed and predicting no change gives 1.03", "least_change_taken_as_resolved": "0.65 eV"}}, "failed": {"barrier for electrons": "an error in a change of 1.63 eV, against a bar of 0.50 and 1.60 for predicting no change"}}, "known_limit": "Against 12 measured cases on GaN and SiC, ten of this method's conduction edges were within about 0.8 eV, as often high as low. MgO's was about 3 eV too low, and that of an oxide of Al and Ti 1.5 eV too high. So a change in the barrier for electrons between insulators was no better than predicting none. Where our DFT code holds a lanthanide's 4f shell in the core, it uses pslibrary's PAW files with an added f projector. That projector was set by agreement with VASP, so a repeat in VASP isn't wholly independent.", "caveats": ["The learned potential treated Dy as Y. DFT has Dy with its 4f shell in the core, so the edges leave out any 4f levels.", "The learned potential treated Ho as Y. DFT has Ho with its 4f shell in the core, so the edges leave out any 4f levels.", "By our own rule, a cell is partly crystallised if its cations' strongest Bragg peak is over half a perfect crystal's. Glassy ones have 0.15 to 0.4 of it, and some lie between.", "The hybrid's gaps of these glasses can miss those of real films by about 2 eV either way. Silica's is 9.9 eV against a measured 8.9 (Afanas'ev and Stesmans, 2000), and MgO's barriers on GaN are 2.3 eV for holes and 0.1 for electrons, against a measured 1.2 and 2.8 (Supardan and colleagues, 2019)."], "quench_ps": 13.8, "partly_crystallised": false, "strongest_bragg_peak_of_the_cations": 0.394, "barriers_ev": {"electrons": 0.821, "holes": 1.395}, "r2scan_gap_at_one_k_point_ev": 2.418, "largest_force_left_ev_angstrom": 0.104, "structure_from_learned_potential": {"lattice_angstrom": [[9.567, 5.524, 0.0], [-9.567, 5.524, 0.0], [0.0, 0.0, 45.641]], "sites_fractional": [["Ga", 0.0071, 0.506, 0.6144], ["Ga", 0.1624, 0.8398, 0.6167], ["Ga", 0.0022, 0.0053, 0.6166], ["Ga", 0.1698, 0.3387, 0.6151], ["Ga", 0.3373, 0.6732, 0.6141], ["Ga", 0.3336, 0.1698, 0.6161], ["Ga", 0.5007, 0.5052, 0.6142], ["Ga", 0.6768, 0.8373, 0.6146], ["Ga", 0.4982, 0.001, 0.6108], ["Ga", 0.666, 0.3307, 0.6148], ["Ga", 0.8302, 0.6565, 0.6147], ["Ga", 0.8332, 0.1701, 0.6144], ["N", 0.171, 0.6768, 0.601], ["N", 0.3284, 0.0027, 0.6002], ["N", 0.1675, 0.1698, 0.6015], ["N", 0.3338, 0.5044, 0.6004], ["N", 0.507, 0.8355, 0.6003], ["N", 0.501, 0.3358, 0.6014], ["N", 0.6696, 0.6669, 0.6002], ["N", 0.8389, 0.0066, 0.6008], ["N", 0.6678, 0.1683, 0.5996], ["N", 0.8344, 0.4947, 0.6002], ["N", 0.9943, 0.8335, 0.6021], ["N", 0.0017, 0.3361, 0.6008], ["Ga", 0.1674, 0.6687, 0.5581], ["Ga", 0.3314, 0.0002, 0.5578], ["Ga", 0.1668, 0.167, 0.5585], ["Ga", 0.3331, 0.5005, 0.5578], ["Ga", 0.5014, 0.833, 0.5576], ["Ga", 0.5, 0.3334, 0.5583], ["Ga", 0.6671, 0.6664, 0.5578], ["Ga", 0.8345, 0.0008, 0.5581], ["Ga", 0.6677, 0.1676, 0.5573], ["Ga", 0.8335, 0.4991, 0.5577], ["Ga", 0.9993, 0.8336, 0.5587], ["Ga", 0.0001, 0.3335, 0.5581], ["N", 0.0, 0.5, 0.5438], ["N", 0.1667, 0.8333, 0.5438], ["N", 0.0, 0.0, 0.5438], ["N", 0.1667, 0.3333, 0.5438], ["N", 0.3333, 0.6667, 0.5438], ["N", 0.3333, 0.1667, 0.5438], ["N", 0.5, 0.5, 0.5438], ["N", 0.6667, 0.8333, 0.5438], ["N", 0.5, 0.0, 0.5438], ["N", 0.6667, 0.3333, 0.5438], ["N", 0.8333, 0.6667, 0.5438], ["N", 0.8333, 0.1667, 0.5438], ["Ga", 0.0, 0.5, 0.5009], ["Ga", 0.1667, 0.8333, 0.5009], ["Ga", 0.0, 0.0, 0.5009], ["Ga", 0.1667, 0.3333, 0.5009], ["Ga", 0.3333, 0.6667, 0.5009], ["Ga", 0.3333, 0.1667, 0.5009], ["Ga", 0.5, 0.5, 0.5009], ["Ga", 0.6667, 0.8333, 0.5009], ["Ga", 0.5, 0.0, 0.5009], ["Ga", 0.6667, 0.3333, 0.5009], ["Ga", 0.8333, 0.6667, 0.5009], ["Ga", 0.8333, 0.1667, 0.5009], ["N", 0.1667, 0.6667, 0.4869], ["N", 0.3333, 1.0, 0.4869], ["N", 0.1667, 0.1667, 0.4869], ["N", 0.3333, 0.5, 0.4869], ["N", 0.5, 0.8333, 0.4869], ["N", 0.5, 0.3333, 0.4869], ["N", 0.6667, 0.6667, 0.4869], ["N", 0.8333, 1.0, 0.4869], ["N", 0.6667, 0.1667, 0.4869], ["N", 0.8333, 0.5, 0.4869], ["N", 0.0, 0.8333, 0.4869], ["N", 1.0, 0.3333, 0.4869], ["Ga", 0.1667, 0.6667, 0.444], ["Ga", 0.3333, 1.0, 0.444], ["Ga", 0.1667, 0.1667, 0.444], ["Ga", 0.3333, 0.5, 0.444], ["Ga", 0.5, 0.8333, 0.444], ["Ga", 0.5, 0.3333, 0.444], ["Ga", 0.6667, 0.6667, 0.444], ["Ga", 0.8333, 1.0, 0.444], ["Ga", 0.6667, 0.1667, 0.444], ["Ga", 0.8333, 0.5, 0.444], ["Ga", 0.0, 0.8333, 0.444], ["Ga", 1.0, 0.3333, 0.444], ["N", 0.0, 0.5, 0.43], ["N", 0.1667, 0.8333, 0.43], ["N", 0.0, 0.0, 0.43], ["N", 0.1667, 0.3333, 0.43], ["N", 0.3333, 0.6667, 0.43], ["N", 0.3333, 0.1667, 0.43], ["N", 0.5, 0.5, 0.43], ["N", 0.6667, 0.8333, 0.43], ["N", 0.5, 0.0, 0.43], ["N", 0.6667, 0.3333, 0.43], ["N", 0.8333, 0.6667, 0.43], ["N", 0.8333, 0.1667, 0.43], ["Ga", 0.0, 0.5, 0.3871], ["Ga", 0.1667, 0.8333, 0.3871], ["Ga", 0.0, 0.0, 0.3871], ["Ga", 0.1667, 0.3333, 0.3871], ["Ga", 0.3333, 0.6667, 0.3871], ["Ga", 0.3333, 0.1667, 0.3871], ["Ga", 0.5, 0.5, 0.3871], ["Ga", 0.6667, 0.8333, 0.3871], ["Ga", 0.5, 0.0, 0.3871], ["Ga", 0.6667, 0.3333, 0.3871], ["Ga", 0.8333, 0.6667, 0.3871], ["Ga", 0.8333, 0.1667, 0.3871], ["N", 0.1667, 0.6667, 0.3731], ["N", 0.3333, 1.0, 0.3731], ["N", 0.1667, 0.1667, 0.3731], ["N", 0.3333, 0.5, 0.3731], ["N", 0.5, 0.8333, 0.3731], ["N", 0.5, 0.3333, 0.3731], ["N", 0.6667, 0.6667, 0.3731], ["N", 0.8333, 1.0, 0.3731], ["N", 0.6667, 0.1667, 0.3731], ["N", 0.8333, 0.5, 0.3731], ["N", 0.0, 0.8333, 0.3731], ["N", 1.0, 0.3333, 0.3731], ["H", 0.3333, 1.0, 0.3508], ["H", 0.1667, 0.1667, 0.3508], ["H", 0.3333, 0.5, 0.3508], ["H", 0.5, 0.8333, 0.3508], ["H", 0.6667, 0.6667, 0.3508], ["H", 0.6667, 0.1667, 0.3508], ["H", 0.8333, 0.5, 0.3508], ["H", 0.0, 0.8333, 0.3508], ["H", 1.0, 0.3333, 0.3508], ["Ga", 0.0022, 0.5027, 0.0009], ["Ga", 0.164, 0.8304, 1.0], ["Ga", 0.9993, 0.9944, 0.9986], ["Ga", 0.1576, 0.3282, 0.9997], ["Ga", 0.3363, 0.6635, 0.9984], ["Ga", 0.3381, 0.1733, 0.0028], ["Ga", 0.5056, 0.5039, 0.0011], ["Ga", 0.6671, 0.8364, 0.998], ["Ga", 0.4917, 0.9962, 0.0008], ["Ga", 0.6708, 0.3298, 0.9993], ["Ga", 0.8356, 0.6652, 0.9997], ["Ga", 0.835, 0.1654, 0.0008], ["N", 0.172, 0.6678, 0.014], ["N", 0.3286, 0.0001, 0.0148], ["N", 0.1633, 0.164, 0.0136], ["N", 0.3312, 0.494, 0.0131], ["N", 0.499, 0.8317, 0.0135], ["N", 0.5087, 0.3386, 0.0148], ["N", 0.6706, 0.6722, 0.0134], ["N", 0.8351, 0.9982, 0.0134], ["N", 0.6643, 0.1613, 0.0138], ["N", 0.8335, 0.4988, 0.0144], ["N", 0.999, 0.8311, 0.0142], ["N", 0.9978, 0.3334, 0.0148], ["Ga", 0.1681, 0.6671, 0.0566], ["Ga", 0.3325, 0.9995, 0.0572], ["Ga", 0.1654, 0.1659, 0.0567], ["Ga", 0.3328, 0.4992, 0.0564], ["Ga", 0.4999, 0.8328, 0.0564], ["Ga", 0.5023, 0.3348, 0.0573], ["Ga", 0.668, 0.6684, 0.0565], ["Ga", 0.8334, 0.9991, 0.0564], ["Ga", 0.6665, 0.1663, 0.0567], ["Ga", 0.8335, 0.5, 0.0568], ["Ga", 1.0, 0.8333, 0.0567], ["Ga", 0.9999, 0.3333, 0.0572], ["N", 0.0, 0.5, 0.0709], ["N", 0.1667, 0.8333, 0.0709], ["N", 0.0, 0.0, 0.0709], ["N", 0.1667, 0.3333, 0.0709], ["N", 0.3333, 0.6667, 0.0709], ["N", 0.3333, 0.1667, 0.0709], ["N", 0.5, 0.5, 0.0709], ["N", 0.6667, 0.8333, 0.0709], ["N", 0.5, 0.0, 0.0709], ["N", 0.6667, 0.3333, 0.0709], ["N", 0.8333, 0.6667, 0.0709], ["N", 0.8333, 0.1667, 0.0709], ["Ga", 0.0, 0.5, 0.1138], ["Ga", 0.1667, 0.8333, 0.1138], ["Ga", 0.0, 0.0, 0.1138], ["Ga", 0.1667, 0.3333, 0.1138], ["Ga", 0.3333, 0.6667, 0.1138], ["Ga", 0.3333, 0.1667, 0.1138], ["Ga", 0.5, 0.5, 0.1138], ["Ga", 0.6667, 0.8333, 0.1138], ["Ga", 0.5, 0.0, 0.1138], ["Ga", 0.6667, 0.3333, 0.1138], ["Ga", 0.8333, 0.6667, 0.1138], ["Ga", 0.8333, 0.1667, 0.1138], ["N", 0.1667, 0.6667, 0.1278], ["N", 0.3333, 1.0, 0.1278], ["N", 0.1667, 0.1667, 0.1278], ["N", 0.3333, 0.5, 0.1278], ["N", 0.5, 0.8333, 0.1278], ["N", 0.5, 0.3333, 0.1278], ["N", 0.6667, 0.6667, 0.1278], ["N", 0.8333, 1.0, 0.1278], ["N", 0.6667, 0.1667, 0.1278], ["N", 0.8333, 0.5, 0.1278], ["N", 0.0, 0.8333, 0.1278], ["N", 1.0, 0.3333, 0.1278], ["Ga", 0.1667, 0.6667, 0.1707], ["Ga", 0.3333, 1.0, 0.1707], ["Ga", 0.1667, 0.1667, 0.1707], ["Ga", 0.3333, 0.5, 0.1707], ["Ga", 0.5, 0.8333, 0.1707], ["Ga", 0.5, 0.3333, 0.1707], ["Ga", 0.6667, 0.6667, 0.1707], ["Ga", 0.8333, 1.0, 0.1707], ["Ga", 0.6667, 0.1667, 0.1707], ["Ga", 0.8333, 0.5, 0.1707], ["Ga", 0.0, 0.8333, 0.1707], ["Ga", 1.0, 0.3333, 0.1707], ["N", 0.0, 0.5, 0.1847], ["N", 0.1667, 0.8333, 0.1847], ["N", 0.0, 0.0, 0.1847], ["N", 0.1667, 0.3333, 0.1847], ["N", 0.3333, 0.6667, 0.1847], ["N", 0.3333, 0.1667, 0.1847], ["N", 0.5, 0.5, 0.1847], ["N", 0.6667, 0.8333, 0.1847], ["N", 0.5, 0.0, 0.1847], ["N", 0.6667, 0.3333, 0.1847], ["N", 0.8333, 0.6667, 0.1847], ["N", 0.8333, 0.1667, 0.1847], ["Ga", 0.0, 0.5, 0.2276], ["Ga", 0.1667, 0.8333, 0.2276], ["Ga", 0.0, 0.0, 0.2276], ["Ga", 0.1667, 0.3333, 0.2276], ["Ga", 0.3333, 0.6667, 0.2276], ["Ga", 0.3333, 0.1667, 0.2276], ["Ga", 0.5, 0.5, 0.2276], ["Ga", 0.6667, 0.8333, 0.2276], ["Ga", 0.5, 0.0, 0.2276], ["Ga", 0.6667, 0.3333, 0.2276], ["Ga", 0.8333, 0.6667, 0.2276], ["Ga", 0.8333, 0.1667, 0.2276], ["N", 0.1667, 0.6667, 0.2416], ["N", 0.3333, 1.0, 0.2416], ["N", 0.1667, 0.1667, 0.2416], ["N", 0.3333, 0.5, 0.2416], ["N", 0.5, 0.8333, 0.2416], ["N", 0.5, 0.3333, 0.2416], ["N", 0.6667, 0.6667, 0.2416], ["N", 0.8333, 1.0, 0.2416], ["N", 0.6667, 0.1667, 0.2416], ["N", 0.8333, 0.5, 0.2416], ["N", 0.0, 0.8333, 0.2416], ["N", 1.0, 0.3333, 0.2416], ["H", 0.3333, 1.0, 0.264], ["H", 0.1667, 0.1667, 0.264], ["H", 0.3333, 0.5, 0.264], ["H", 0.5, 0.8333, 0.264], ["H", 0.6667, 0.6667, 0.264], ["H", 0.6667, 0.1667, 0.264], ["H", 0.8333, 0.5, 0.264], ["H", 0.0, 0.8333, 0.264], ["H", 1.0, 0.3333, 0.264], ["O", 0.241, 0.8, 0.7737], ["Ho", 0.9283, 0.9373, 0.7625], ["Ho", 0.8807, 0.3501, 0.9322], ["Ho", 0.6747, 0.49, 0.9355], ["Dy", 0.8734, 0.7989, 0.6779], ["Dy", 0.4014, 0.353, 0.8115], ["O", 0.6561, 0.8544, 0.9575], ["Dy", 0.5148, 0.1917, 0.7478], ["O", 0.1539, 0.826, 0.9595], ["O", 0.2882, 0.7527, 0.8338], ["O", 0.2144, 0.9702, 0.8453], ["Ho", 0.324, 0.8559, 0.6782], ["Ho", 0.7064, 0.1459, 0.804], ["O", 0.0984, 0.4479, 0.8362], ["O", 0.8847, 0.6348, 0.8444], ["O", 0.0032, 0.5265, 0.7764], ["O", 0.3793, 0.1721, 0.7863], ["O", 0.3338, 0.6737, 0.8967], ["O", 0.8291, 0.6174, 0.6546], ["O", 0.1629, 0.8196, 0.9036], ["Ho", 0.8156, 0.5151, 0.801], ["O", 0.5074, 0.326, 0.8533], ["O", 0.8928, 0.1823, 0.7746], ["O", 0.2335, 0.3718, 0.7855], ["O", 0.3607, 0.5504, 0.7129], ["O", 0.2163, 0.7086, 0.7143], ["O", 0.0309, 0.525, 0.6542], ["O", 0.0592, 0.4688, 0.9014], ["O", 0.1327, 0.3049, 0.9587], ["O", 0.3824, 0.0502, 0.7093], ["Dy", 0.5953, 0.7146, 0.8031], ["O", 0.6924, 0.6843, 0.7048], ["O", 0.5249, 0.0142, 0.7727], ["Dy", 0.5166, 0.6918, 0.9251], ["O", 0.9909, 0.9723, 0.9573], ["O", 0.1525, 0.8663, 0.6576], ["Dy", 0.9802, 0.8671, 0.8418], ["O", 0.4978, 0.3783, 0.7289], ["O", 0.4561, 0.5595, 0.8384], ["O", 0.7246, 0.6758, 0.9065], ["O", 0.4641, 0.9943, 0.9605], ["O", 0.708, 0.3172, 0.7756], ["O", 0.861, 0.5512, 0.7234], ["Ho", 0.5342, 0.7027, 0.6815], ["Ho", 0.6363, 0.5703, 0.8648], ["Ho", 0.0572, 0.7156, 0.7441], ["O", 0.824, 0.1519, 0.9039], ["O", 0.4369, 0.4777, 0.9001], ["Ho", 0.8835, 0.3423, 0.7471], ["O", 0.4129, 0.6732, 0.7778], ["O", 0.7135, 0.8359, 0.654], ["O", 0.364, 0.2055, 0.9632], ["O", 0.578, 0.8923, 0.8979], ["O", 0.3469, 0.6497, 0.9579], ["O", 0.9958, 0.3648, 0.706], ["Dy", 0.2111, 0.5988, 0.799], ["O", 0.8233, 0.1694, 0.6555], ["O", 0.6125, 0.5254, 0.7928], ["Ho", 0.9968, 0.1274, 0.9286], ["O", 0.1492, 0.1928, 0.7154], ["Ho", 0.3617, 0.867, 0.8739], ["Dy", 0.9602, 0.8094, 0.9256], ["O", 0.4997, 0.5164, 0.6544], ["Ho", 0.0037, 0.1949, 0.6801], ["Dy", 0.2977, 0.3737, 0.7401], ["Ho", 0.275, 0.4927, 0.8675], ["Dy", 0.637, 0.1005, 0.6817], ["Ho", 0.3428, 0.9665, 0.8066], ["O", 0.9535, 0.959, 0.8883], ["O", 0.8409, 0.653, 0.9591], ["Dy", 0.6989, 0.5963, 0.7444], ["O", 0.0153, 0.881, 0.7202], ["O", 0.4822, 0.0043, 0.65], ["Dy", 0.6443, 0.0251, 0.9371], ["O", 0.7848, 0.3438, 0.8346], ["O", 0.521, 0.5192, 0.96], ["Ho", 0.2919, 0.1579, 0.8715], ["O", 0.7004, 0.2572, 0.7151], ["O", 0.3341, 0.1911, 0.6567], ["O", 0.1641, 0.3501, 0.6555], ["O", 0.7355, 0.7866, 0.8431], ["Ho", 0.0415, 0.2243, 0.8139], ["O", 0.6962, 0.3282, 0.9588], ["O", 0.7114, 0.8058, 0.763], ["Ho", 0.3265, 0.3529, 0.9402], ["Ho", 0.4206, 0.8177, 0.7458], ["Ho", 0.9565, 0.4929, 0.863], ["Dy", 0.306, 0.0219, 0.9373], ["Ho", 0.8515, 0.4534, 0.681], ["O", 0.2219, 0.2762, 0.8462], ["Ho", 0.1823, 0.6567, 0.9323], ["O", 0.4392, 0.0888, 0.8969], ["O", 0.6564, 0.3146, 0.6564], ["O", 0.902, 0.7243, 0.7751], ["Ho", 0.5055, 0.3585, 0.6784], ["O", 0.0171, 0.5102, 0.9611], ["O", 0.529, 0.8871, 0.7025], ["Dy", 0.7688, 0.9701, 0.8712], ["O", 0.0112, 0.0181, 0.6586], ["O", 0.0131, 0.009, 0.8055], ["O", 0.528, 0.0427, 0.8388], ["O", 0.7667, 0.4156, 0.8976], ["Dy", 0.6241, 0.2283, 0.8686], ["O", 0.8351, 0.1094, 0.8355], ["O", 0.2103, 0.1616, 0.9141], ["Dy", 0.1877, 0.5251, 0.6843], ["O", 0.3477, 0.6897, 0.655], ["O", 0.8436, 0.1634, 0.9602], ["Ho", 0.1943, 0.0465, 0.6908]]}, "structure_after_r2scan": {"lattice_angstrom": [[9.567, 5.524, 0.0], [-9.567, 5.524, 0.0], [0.0, 0.0, 45.641]], "sites_fractional": [["Ga", 0.0056, 0.5046, 0.6142], ["Ga", 0.1625, 0.8393, 0.6169], ["Ga", 0.0012, 0.0033, 0.6168], ["Ga", 0.1674, 0.3367, 0.6151], ["Ga", 0.3357, 0.6715, 0.6146], ["Ga", 0.3341, 0.1707, 0.6173], ["Ga", 0.4989, 0.5048, 0.6135], ["Ga", 0.6753, 0.836, 0.6156], ["Ga", 0.4968, 0.0001, 0.6118], ["Ga", 0.6641, 0.3306, 0.6151], ["Ga", 0.8304, 0.656, 0.6146], ["Ga", 0.8321, 0.1693, 0.6145], ["N", 0.1703, 0.6761, 0.6012], ["N", 0.3286, 0.0034, 0.6008], ["N", 0.1674, 0.1685, 0.602], ["N", 0.331, 0.5031, 0.6004], ["N", 0.5059, 0.8346, 0.6009], ["N", 0.4997, 0.3353, 0.6014], ["N", 0.6697, 0.6675, 0.6004], ["N", 0.8374, 0.0048, 0.6013], ["N", 0.6659, 0.1674, 0.6002], ["N", 0.8331, 0.4936, 0.6002], ["N", 0.9945, 0.8327, 0.6022], ["N", 0.0002, 0.3347, 0.6006], ["Ga", 0.1674, 0.6687, 0.5583], ["Ga", 0.3315, 0.0006, 0.5582], ["Ga", 0.1669, 0.1667, 0.5588], ["Ga", 0.3325, 0.5002, 0.5578], ["Ga", 0.5012, 0.833, 0.558], ["Ga", 0.4997, 0.3329, 0.5584], ["Ga", 0.6675, 0.6671, 0.5579], ["Ga", 0.8343, 0.0006, 0.5583], ["Ga", 0.6673, 0.1675, 0.5576], ["Ga", 0.8331, 0.4988, 0.5578], ["Ga", 0.9994, 0.8336, 0.5587], ["Ga", 0.0001, 0.3334, 0.558], ["N", 0.0, 0.5, 0.5438], ["N", 0.1667, 0.8333, 0.5438], ["N", 0.0, 0.0, 0.5438], ["N", 0.1667, 0.3333, 0.5438], ["N", 0.3333, 0.6667, 0.5438], ["N", 0.3333, 0.1667, 0.5438], ["N", 0.5, 0.5, 0.5438], ["N", 0.6667, 0.8333, 0.5438], ["N", 0.5, 0.0, 0.5438], ["N", 0.6667, 0.3333, 0.5438], ["N", 0.8333, 0.6667, 0.5438], ["N", 0.8333, 0.1667, 0.5438], ["Ga", 0.0, 0.5, 0.5009], ["Ga", 0.1667, 0.8333, 0.5009], ["Ga", 0.0, 0.0, 0.5009], ["Ga", 0.1667, 0.3333, 0.5009], ["Ga", 0.3333, 0.6667, 0.5009], ["Ga", 0.3333, 0.1667, 0.5009], ["Ga", 0.5, 0.5, 0.5009], ["Ga", 0.6667, 0.8333, 0.5009], ["Ga", 0.5, 0.0, 0.5009], ["Ga", 0.6667, 0.3333, 0.5009], ["Ga", 0.8333, 0.6667, 0.5009], ["Ga", 0.8333, 0.1667, 0.5009], ["N", 0.1667, 0.6667, 0.4869], ["N", 0.3333, 1.0, 0.4869], ["N", 0.1667, 0.1667, 0.4869], ["N", 0.3333, 0.5, 0.4869], ["N", 0.5, 0.8333, 0.4869], ["N", 0.5, 0.3333, 0.4869], ["N", 0.6667, 0.6667, 0.4869], ["N", 0.8333, 1.0, 0.4869], ["N", 0.6667, 0.1667, 0.4869], ["N", 0.8333, 0.5, 0.4869], ["N", 0.0, 0.8333, 0.4869], ["N", 1.0, 0.3333, 0.4869], ["Ga", 0.1667, 0.6667, 0.444], ["Ga", 0.3333, 1.0, 0.444], ["Ga", 0.1667, 0.1667, 0.444], ["Ga", 0.3333, 0.5, 0.444], ["Ga", 0.5, 0.8333, 0.444], ["Ga", 0.5, 0.3333, 0.444], ["Ga", 0.6667, 0.6667, 0.444], ["Ga", 0.8333, 1.0, 0.444], ["Ga", 0.6667, 0.1667, 0.444], ["Ga", 0.8333, 0.5, 0.444], ["Ga", 0.0, 0.8333, 0.444], ["Ga", 1.0, 0.3333, 0.444], ["N", 0.0, 0.5, 0.43], ["N", 0.1667, 0.8333, 0.43], ["N", 0.0, 0.0, 0.43], ["N", 0.1667, 0.3333, 0.43], ["N", 0.3333, 0.6667, 0.43], ["N", 0.3333, 0.1667, 0.43], ["N", 0.5, 0.5, 0.43], ["N", 0.6667, 0.8333, 0.43], ["N", 0.5, 0.0, 0.43], ["N", 0.6667, 0.3333, 0.43], ["N", 0.8333, 0.6667, 0.43], ["N", 0.8333, 0.1667, 0.43], ["Ga", 0.0, 0.5, 0.3871], ["Ga", 0.1667, 0.8333, 0.3871], ["Ga", 0.0, 0.0, 0.3871], ["Ga", 0.1667, 0.3333, 0.3871], ["Ga", 0.3333, 0.6667, 0.3871], ["Ga", 0.3333, 0.1667, 0.3871], ["Ga", 0.5, 0.5, 0.3871], ["Ga", 0.6667, 0.8333, 0.3871], ["Ga", 0.5, 0.0, 0.3871], ["Ga", 0.6667, 0.3333, 0.3871], ["Ga", 0.8333, 0.6667, 0.3871], ["Ga", 0.8333, 0.1667, 0.3871], ["N", 0.1667, 0.6667, 0.3731], ["N", 0.3333, 1.0, 0.3731], ["N", 0.1667, 0.1667, 0.3731], ["N", 0.3333, 0.5, 0.3731], ["N", 0.5, 0.8333, 0.3731], ["N", 0.5, 0.3333, 0.3731], ["N", 0.6667, 0.6667, 0.3731], ["N", 0.8333, 1.0, 0.3731], ["N", 0.6667, 0.1667, 0.3731], ["N", 0.8333, 0.5, 0.3731], ["N", 0.0, 0.8333, 0.3731], ["N", 1.0, 0.3333, 0.3731], ["H", 0.3333, 1.0, 0.3508], ["H", 0.1667, 0.1667, 0.3508], ["H", 0.3333, 0.5, 0.3508], ["H", 0.5, 0.8333, 0.3508], ["H", 0.6667, 0.6667, 0.3508], ["H", 0.6667, 0.1667, 0.3508], ["H", 0.8333, 0.5, 0.3508], ["H", 0.0, 0.8333, 0.3508], ["H", 1.0, 0.3333, 0.3508], ["Ga", 0.0009, 0.5008, 0.0005], ["Ga", 0.1624, 0.8284, 0.9997], ["Ga", 0.9976, 0.9924, 0.9986], ["Ga", 0.1572, 0.3269, 0.9994], ["Ga", 0.3349, 0.6626, 0.9981], ["Ga", 0.3369, 0.1717, 0.0024], ["Ga", 0.504, 0.5018, 0.0004], ["Ga", 0.6659, 0.8343, 0.9979], ["Ga", 0.4906, 0.995, 0.0005], ["Ga", 0.67, 0.3283, 0.9989], ["Ga", 0.834, 0.663, 0.9995], ["Ga", 0.8344, 0.1641, 0.0008], ["N", 0.1707, 0.6663, 0.0137], ["N", 0.3275, 0.9986, 0.0145], ["N", 0.1624, 0.1626, 0.0135], ["N", 0.3306, 0.4933, 0.0128], ["N", 0.4982, 0.8306, 0.0133], ["N", 0.5076, 0.337, 0.0144], ["N", 0.669, 0.6698, 0.0131], ["N", 0.8339, 0.9965, 0.0134], ["N", 0.6637, 0.16, 0.0136], ["N", 0.8328, 0.4973, 0.0142], ["N", 0.9975, 0.8291, 0.014], ["N", 0.9977, 0.3324, 0.0146], ["Ga", 0.1678, 0.667, 0.0565], ["Ga", 0.3323, 0.9993, 0.0571], ["Ga", 0.1652, 0.1659, 0.0566], ["Ga", 0.3326, 0.4991, 0.0562], ["Ga", 0.4999, 0.8327, 0.0563], ["Ga", 0.5021, 0.3346, 0.057], ["Ga", 0.6676, 0.6679, 0.0563], ["Ga", 0.8333, 0.999, 0.0563], ["Ga", 0.6662, 0.1661, 0.0566], ["Ga", 0.8331, 0.4997, 0.0567], ["Ga", 0.9997, 0.833, 0.0566], ["Ga", 0.9999, 0.3335, 0.0571], ["N", 0.0, 0.5, 0.0709], ["N", 0.1667, 0.8333, 0.0709], ["N", 0.0, 0.0, 0.0709], ["N", 0.1667, 0.3333, 0.0709], ["N", 0.3333, 0.6667, 0.0709], ["N", 0.3333, 0.1667, 0.0709], ["N", 0.5, 0.5, 0.0709], ["N", 0.6667, 0.8333, 0.0709], ["N", 0.5, 0.0, 0.0709], ["N", 0.6667, 0.3333, 0.0709], ["N", 0.8333, 0.6667, 0.0709], ["N", 0.8333, 0.1667, 0.0709], ["Ga", 0.0, 0.5, 0.1138], ["Ga", 0.1667, 0.8333, 0.1138], ["Ga", 0.0, 0.0, 0.1138], ["Ga", 0.1667, 0.3333, 0.1138], ["Ga", 0.3333, 0.6667, 0.1138], ["Ga", 0.3333, 0.1667, 0.1138], ["Ga", 0.5, 0.5, 0.1138], ["Ga", 0.6667, 0.8333, 0.1138], ["Ga", 0.5, 0.0, 0.1138], ["Ga", 0.6667, 0.3333, 0.1138], ["Ga", 0.8333, 0.6667, 0.1138], ["Ga", 0.8333, 0.1667, 0.1138], ["N", 0.1667, 0.6667, 0.1278], ["N", 0.3333, 1.0, 0.1278], ["N", 0.1667, 0.1667, 0.1278], ["N", 0.3333, 0.5, 0.1278], ["N", 0.5, 0.8333, 0.1278], ["N", 0.5, 0.3333, 0.1278], ["N", 0.6667, 0.6667, 0.1278], ["N", 0.8333, 1.0, 0.1278], ["N", 0.6667, 0.1667, 0.1278], ["N", 0.8333, 0.5, 0.1278], ["N", 0.0, 0.8333, 0.1278], ["N", 1.0, 0.3333, 0.1278], ["Ga", 0.1667, 0.6667, 0.1707], ["Ga", 0.3333, 1.0, 0.1707], ["Ga", 0.1667, 0.1667, 0.1707], ["Ga", 0.3333, 0.5, 0.1707], ["Ga", 0.5, 0.8333, 0.1707], ["Ga", 0.5, 0.3333, 0.1707], ["Ga", 0.6667, 0.6667, 0.1707], ["Ga", 0.8333, 1.0, 0.1707], ["Ga", 0.6667, 0.1667, 0.1707], ["Ga", 0.8333, 0.5, 0.1707], ["Ga", 0.0, 0.8333, 0.1707], ["Ga", 1.0, 0.3333, 0.1707], ["N", 0.0, 0.5, 0.1847], ["N", 0.1667, 0.8333, 0.1847], ["N", 0.0, 0.0, 0.1847], ["N", 0.1667, 0.3333, 0.1847], ["N", 0.3333, 0.6667, 0.1847], ["N", 0.3333, 0.1667, 0.1847], ["N", 0.5, 0.5, 0.1847], ["N", 0.6667, 0.8333, 0.1847], ["N", 0.5, 0.0, 0.1847], ["N", 0.6667, 0.3333, 0.1847], ["N", 0.8333, 0.6667, 0.1847], ["N", 0.8333, 0.1667, 0.1847], ["Ga", 0.0, 0.5, 0.2276], ["Ga", 0.1667, 0.8333, 0.2276], ["Ga", 0.0, 0.0, 0.2276], ["Ga", 0.1667, 0.3333, 0.2276], ["Ga", 0.3333, 0.6667, 0.2276], ["Ga", 0.3333, 0.1667, 0.2276], ["Ga", 0.5, 0.5, 0.2276], ["Ga", 0.6667, 0.8333, 0.2276], ["Ga", 0.5, 0.0, 0.2276], ["Ga", 0.6667, 0.3333, 0.2276], ["Ga", 0.8333, 0.6667, 0.2276], ["Ga", 0.8333, 0.1667, 0.2276], ["N", 0.1667, 0.6667, 0.2416], ["N", 0.3333, 1.0, 0.2416], ["N", 0.1667, 0.1667, 0.2416], ["N", 0.3333, 0.5, 0.2416], ["N", 0.5, 0.8333, 0.2416], ["N", 0.5, 0.3333, 0.2416], ["N", 0.6667, 0.6667, 0.2416], ["N", 0.8333, 1.0, 0.2416], ["N", 0.6667, 0.1667, 0.2416], ["N", 0.8333, 0.5, 0.2416], ["N", 0.0, 0.8333, 0.2416], ["N", 1.0, 0.3333, 0.2416], ["H", 0.3333, 1.0, 0.264], ["H", 0.1667, 0.1667, 0.264], ["H", 0.3333, 0.5, 0.264], ["H", 0.5, 0.8333, 0.264], ["H", 0.6667, 0.6667, 0.264], ["H", 0.6667, 0.1667, 0.264], ["H", 0.8333, 0.5, 0.264], ["H", 0.0, 0.8333, 0.264], ["H", 1.0, 0.3333, 0.264], ["O", 0.2346, 0.7976, 0.7741], ["Ho", 0.9227, 0.9168, 0.7626], ["Ho", 0.876, 0.3442, 0.9321], ["Ho", 0.673, 0.4879, 0.9351], ["Dy", 0.8646, 0.7904, 0.6787], ["Dy", 0.3925, 0.3482, 0.8116], ["O", 0.6527, 0.8484, 0.9573], ["Dy", 0.5056, 0.1832, 0.748], ["O", 0.1501, 0.8216, 0.9592], ["O", 0.2837, 0.7517, 0.8335], ["O", 0.2072, 0.9664, 0.845], ["Ho", 0.3216, 0.8503, 0.6794], ["Ho", 0.7014, 0.1499, 0.8044], ["O", 0.0904, 0.4431, 0.8363], ["O", 0.8808, 0.6302, 0.8444], ["O", 0.9982, 0.5255, 0.7762], ["O", 0.3732, 0.1663, 0.7872], ["O", 0.3263, 0.6693, 0.8963], ["O", 0.8324, 0.6172, 0.6544], ["O", 0.1556, 0.8122, 0.9033], ["Ho", 0.8122, 0.5135, 0.8015], ["O", 0.4977, 0.3223, 0.854], ["O", 0.8856, 0.1936, 0.7763], ["O", 0.227, 0.3663, 0.7856], ["O", 0.3543, 0.5296, 0.7107], ["O", 0.2135, 0.6987, 0.7151], ["O", 0.0262, 0.5186, 0.6541], ["O", 0.0531, 0.4633, 0.9013], ["O", 0.1331, 0.3022, 0.9583], ["O", 0.3639, 0.0255, 0.7122], ["Dy", 0.5891, 0.7091, 0.8023], ["O", 0.6723, 0.6414, 0.702], ["O", 0.5201, 0.0118, 0.7738], ["Dy", 0.5078, 0.6868, 0.9247], ["O", 0.9872, 0.9686, 0.9572], ["O", 0.1564, 0.8656, 0.6578], ["Dy", 0.972, 0.8621, 0.8427], ["O", 0.4883, 0.3668, 0.7299], ["O", 0.4453, 0.5559, 0.8379], ["O", 0.7182, 0.6677, 0.9059], ["O", 0.4626, 0.9928, 0.9602], ["O", 0.7004, 0.32, 0.7751], ["O", 0.8602, 0.542, 0.7234], ["Ho", 0.5261, 0.6944, 0.6824], ["Ho", 0.6241, 0.5661, 0.8645], ["Ho", 0.0547, 0.7094, 0.7439], ["O", 0.8237, 0.1448, 0.9043], ["O", 0.4279, 0.4754, 0.8992], ["Ho", 0.8747, 0.3435, 0.7468], ["O", 0.4077, 0.6728, 0.7771], ["O", 0.7074, 0.8326, 0.6556], ["O", 0.359, 0.2005, 0.9627], ["O", 0.571, 0.8898, 0.8978], ["O", 0.3419, 0.6504, 0.9575], ["O", 0.9867, 0.3554, 0.7059], ["Dy", 0.2054, 0.5947, 0.799], ["O", 0.8221, 0.1692, 0.6556], ["O", 0.6082, 0.5221, 0.7942], ["Ho", 0.9942, 0.124, 0.929], ["O", 0.1427, 0.1825, 0.7149], ["Ho", 0.3545, 0.8621, 0.874], ["Dy", 0.9556, 0.8058, 0.9254], ["O", 0.493, 0.5176, 0.6532], ["Ho", 0.0002, 0.1883, 0.6803], ["Dy", 0.2893, 0.3605, 0.7401], ["Ho", 0.2663, 0.4877, 0.8673], ["Dy", 0.637, 0.0935, 0.6823], ["Ho", 0.338, 0.9623, 0.8073], ["O", 0.9467, 0.9525, 0.8881], ["O", 0.8355, 0.6495, 0.9588], ["Dy", 0.6919, 0.5794, 0.7443], ["O", 0.0058, 0.8694, 0.7201], ["O", 0.4795, 0.0007, 0.6512], ["Dy", 0.6432, 0.0194, 0.9374], ["O", 0.7755, 0.3412, 0.8345], ["O", 0.5159, 0.5126, 0.9592], ["Ho", 0.2825, 0.1521, 0.8711], ["O", 0.6894, 0.2505, 0.7154], ["O", 0.339, 0.1942, 0.6583], ["O", 0.1564, 0.342, 0.6555], ["O", 0.7266, 0.7799, 0.8432], ["Ho", 0.0319, 0.2186, 0.8135], ["O", 0.6942, 0.3267, 0.9585], ["O", 0.7057, 0.7871, 0.7608], ["Ho", 0.3229, 0.3462, 0.9392], ["Ho", 0.4132, 0.8209, 0.7466], ["Ho", 0.9472, 0.4853, 0.8632], ["Dy", 0.3023, 0.0169, 0.9371], ["Ho", 0.8472, 0.4468, 0.6806], ["O", 0.214, 0.2713, 0.8459], ["Ho", 0.1751, 0.6506, 0.9317], ["O", 0.4267, 0.0825, 0.8959], ["O", 0.6522, 0.3178, 0.6567], ["O", 0.8985, 0.7159, 0.7749], ["Ho", 0.5089, 0.3731, 0.6792], ["O", 0.0122, 0.505, 0.9607], ["O", 0.5264, 0.8811, 0.7035], ["Dy", 0.7626, 0.9674, 0.8712], ["O", 0.0074, 0.0111, 0.6589], ["O", 0.9969, 0.0002, 0.8057], ["O", 0.5213, 0.04, 0.8389], ["O", 0.763, 0.407, 0.8979], ["Dy", 0.6135, 0.2241, 0.8688], ["O", 0.8266, 0.1072, 0.8355], ["O", 0.204, 0.1564, 0.9136], ["Dy", 0.1808, 0.5178, 0.6847], ["O", 0.344, 0.6848, 0.6557], ["O", 0.843, 0.1606, 0.9603], ["Ho", 0.1919, 0.0412, 0.6901]]}, "definitions": "The barrier for holes is the channel's valence edge less the insulator's, and that for electrons is the insulator's conduction edge less the channel's. By our own rule, the glass's valence edge passes over one filled level for every 20 anions, which in oxides usually puts it 0.2 to 0.7 eV under the highest, and with nitrogen can put it further. Its conduction edge passes over up to as many empty levels that are spread over fewer than ten atoms.", "run_times": ["r²SCAN and HSE06 on the channel's crystal in our DFT code (4 atoms): 11 s on 16 vCPUs (Intel Xeon).", "melt, quench and vibrations of the glass with PET-MAD, 6 runs (100 atoms): 1,720 to 2,027 s each on 4 vCPUs (AMD EPYC).", "r²SCAN relaxation of the glass in our DFT code, 6 runs (100 atoms): 150 to 408 s each on 16 vCPUs (Intel Xeon).", "levels of the glass in our DFT code, once with HSE06 and twice with dielectric-dependent PBE0, 6 runs (100 atoms): 287 to 446 s each on 16 vCPUs (Intel Xeon).", "melt and quench of the insulator on the channel with PET-MAD, 10 runs (277 atoms): 789 to 1,380 s each on 16 vCPUs (AMD EPYC, Intel Xeon).", "r²SCAN relaxation of the stack in our DFT code, 10 runs (367 atoms): 320 to 744 s each on 16 vCPUs (AMD EPYC, Intel Xeon)."]}